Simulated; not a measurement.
{"formula": "SbOF", "space_group": "Pnma", "property": "lattice thermal conductivity", "of": {"temperature_K": 600}, "method": {"name": "the phonons' Boltzmann equation with three-phonon, four-phonon and isotope scattering, and wave-like tunnelling between branches, on forces from r²SCAN+rVV10", "program": "The DFT code, phono3py 4.13 and FourPhonon 1.3, with our own scripts for the force constants", "known_error": "In our tests near 300 K, some in PBEsol, crystals that were too anharmonic for this method or had imaginary modes came out at 0.3 to 4 times the measured value."}, "notes": ["Wavevectors q are in the reciprocal axes of the conventional cell.", "The values leave out spin–orbit coupling.", "The remaining notes are on the crystal's structure and ground state.", "The gap in r²SCAN+rVV10 is typically 20 to 30% too narrow, by our tests."], "caution": "Some of these results are doubtful; see the notes after them.", "structure": {"cell": {"a": 8.861, "b": 4.074, "c": 5.36}, "sites": [["Sb", "4c", 0.0718, 0.25, 0.2188], ["O", "4c", 0.4426, 0.25, 0.5891], ["F", "4c", 0.2666, 0.25, 0.0428]], "relaxed_in": "r²SCAN+rVV10", "starting_structure": "a measured one from the Crystallography Open Database"}, "values": {"conductivity_W_per_m_K": null}, "ground_state": {"method": "r²SCAN+rVV10", "program": "dft", "energy_above_hull_meV_per_atom": 0, "magnetic_order": "none"}, "notes_on_the_results": {"notes": ["The conductivity isn't settled, since at 600 K the calculated widths of its phonons are on average 9.9% of their frequencies, and we trust this perturbation theory only up to 8%. Without four-phonon scattering, whose calculated rates are unsure once they are so high, the mean width would be 5.9%. The fitted force constants give no imaginary phonon.", "Much of the heat would pass by tunnelling between modes, which this method overestimates in a crystal of weakly bound layers, chains or molecules. The solution itself came to 1.61 W/(m K), as a mean over directions. That and the figures below may be far off, and count as no values. In our tests, crystals that were too anharmonic mostly came out at 0.4 to 0.9 times their measured conductivities, but CuI at 4 times. The force constants were fitted to the forces in 118 randomly displaced supercells, with Born charges found by perturbation theory with r²SCAN.", "By direction, the solution came to 0.72 W/(m K) along a, 3.48 along b and 0.64 along c. The lowest isn't settled, since much of it is tunnelling between modes, which this method overestimates across weakly bound layers or chains. The middle principal value, 0.72, may be too high, since 46% of it is tunnelling between modes, which this method overestimates across weakly bound chains or molecules.", "The heat capacity is 2.43 MJ/(m³ K). In displacements as large as classical thermal motion's, the cubic forces are 21% of the harmonic ones. The strongest bonds set that figure, which says little of a loosely held atom. Over all the modes, most of which carry little heat, the phonons' widths are on average 9.9% of their frequencies, and would be 5.9% without four-phonon scattering. Four-phonon collisions make 28% of the scattering of those that carry the heat.", "Half of the heat is carried by phonons below 70 cm⁻¹, and nine tenths below 503, in a spectrum that reaches 684. Half is carried by free paths of over 1.7 nm, in modes that hold 5.4% of the heat capacity. Half is carried by phonons that are faster than 2.3 km/s, and half by those that live longer than 0.77 ps. These medians follow whichever modes still carry the heat, so more scattering can raise them.", "By frequency, in steps of 100 cm⁻¹ from zero, the shares of the heat are 58, 13, 5, 8, 5 and 6%, with 4% above 600. By branch, counted from the lowest at each wavevector, the first 6 carry 12, 18, 14, 4, 5 and 3%, and the other 30 together 44%.", "These are the 8 modes with the largest shares of the heat on this mesh of 585 wavevectors, each with its number of equivalent wavevectors, its frequency, speed and lifetime, and their joint share: branch 3 at q = (0, 1/13, 1/9), ×4, 36 cm⁻¹, 4.6 km/s, 3.5 ps, 1.6%; branch 1 at q = (0, 1/13, 0), ×2, 12 cm⁻¹, 2.0 km/s, 33 ps, 1.5%; branch 3 at q = (0, 1/13, 0), ×2, 34 cm⁻¹, 5.3 km/s, 4.7 ps, 1.4%; branch 3 at q = (1/5, 1/13, 1/9), ×8, 40 cm⁻¹, 3.9 km/s, 2.4 ps, 1.4%; branch 3 at q = (0, 0, 1/9), ×2, 18 cm⁻¹, 2.5 km/s, 16 ps, 1.2%; branch 2 at q = (0, 1/13, 0), ×2, 12 cm⁻¹, 1.9 km/s, 30 ps, 1.2%; branch 2 at q = (0, 0, 1/9), ×2, 13 cm⁻¹, 1.8 km/s, 29 ps, 1.2%; branch 2 at q = (1/5, 0, 0), ×2, 14 cm⁻¹, 1.8 km/s, 27 ps, 1.2%. The modes nearest Γ also stand for the longer waves that the mesh misses, so their shares, and those of the lowest frequencies, depend on the mesh. The four-phonon rates are sampled at random, so the lifetime and share of a mode that is scattered mostly that way can be far off.", "It would be 43% higher without four-phonon scattering, the same with one isotope of each element, and 6% lower by relaxation times, which treat every collision as resisting the flow. Tunnelling between modes gives 28% of it, or 0.45 W/(m K), which is left out of the shares of the heat above. Our own correction for the longest sound waves, which phono3py's mesh samples poorly, gives 5% of the conductivity. In grains of 100 nm, whose walls scatter every phonon, it is 1.53 W/(m K), or 95% as much. Of the heat in those grains, tunnelling aside, half is carried below 75 cm⁻¹ and nine tenths below 515, and the lowest three branches carry 40%. Tunnelling isn't calculated again for the mean values without four-phonon scattering, with one isotope of each element and in grains, but is held at 0.45 W/(m K).", "By the fitted force constants, the lowest optical mode at Γ is 44 cm⁻¹, moving the atoms mostly along b, with 89% of its kinetic energy on Sb; and the lowest mode of the waves that double the cell, at q = (1/2, 0, 0), is 30 cm⁻¹, moving the atoms mostly along c, with 79% of its kinetic energy on Sb, 10% on F and 10% on O. Under 40 cm⁻¹ the fit can be off by tens of cm⁻¹, and can hide a weak instability.", "At 600 K its phonons are strongly damped. Heat then also shifts their frequencies, which is left out, and can change the value by a third or more.", "A separate calculation of its harmonic spectrum, by frozen waves, found no imaginary mode at its own wavevectors."]}, "run_times": {"this_property": ["Drawing of randomly displaced supercells: 2 s on 4 vCPUs (AMD EPYC).", "r²SCAN+rVV10 single point, 36 runs: from 12 s (36 atoms, 6 k-points) to 18 s (48 atoms, 4 k-points) on 4 vCPUs (AMD EPYC), summing to 9.4 min.", "r²SCAN+rVV10 single point, 86 runs: from 7 s (48 atoms, 2×2×2 k-mesh) to 19 s (60 atoms, 2×2×2 k-mesh) on 16 vCPUs (AMD EPYC), summing to 16 min.", "r²SCAN DFPT permittivity and Born charges with their ground state (12 atoms, 48 k-points, further k-points of its own for the field's response): 11 s on 16 vCPUs (AMD EPYC).", "phono3py and FourPhonon, phonon Boltzmann transport with three-phonon scattering and randomly sampled four-phonon processes, after a fit of force constants to given forces (12 atoms, 585 three-phonon q-points): 3.0 min on 16 vCPUs (AMD EPYC).", "Together these used 5.8 vCPU-hours."]}}